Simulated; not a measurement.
{"formula": "Rb2CoRh2S4", "space_group": "Fmmm", "property": "electric field gradients and quadrupole couplings", "method": {"name": "r²SCAN", "program": "dft", "known_error": "In our tests on 74 crystals, none a known magnet or with a U, 83 quadrupole couplings lay typically 10% from the measured ones, but small ones can be far off, and in four salts with nearly degenerate d orbitals Fe's Mössbauer splittings were mostly 1.6 to 3 times too large."}, "notes": ["The gradients are for atoms at rest. Vzz is the tensor's principal value of largest size. A coupling is the size of eQVzz/h, for the isotope's tabulated quadrupole moment Q (Stone, IAEA, INDC(NDS)-0833, 2021).", "The gradients are those of the magnetic state, whose order, uneven filling of the orbitals or slight distortion can give a site a gradient or an asymmetry that the structure's symmetry forbids. Where it makes a site's atoms differ, the largest is given. An NQR line leaves out the hyperfine field of that order, which would split it.", "The remaining notes are on the crystal's structure and ground state.", "r²SCAN's large moments can open a gap in a chalcogenide or pnictide of Fe, Co or Ni that is really a metal, as FeSe is, though a real gap may also be over twice as wide.", "r²SCAN can choose the wrong magnetic order, or give one to a crystal that really has none."], "caution": "The crystal's structure or ground state is in some doubt; see the notes after the results.", "structure": {"cell": {"a": 6.034, "b": 9.975, "c": 14.031}, "sites": [["Rb", "8i", 0, 0, 0.3401], ["Co", "4a", 0, 0, 0], ["Rh", "8e", 0.25, 0.25, 0], ["S", "16m", 0, 0.1603, 0.1092]], "relaxed_in": "r²SCAN", "starting_structure": "a calculated one from the Open Quantum Materials Database"}, "values": {"sites": {"Rb": {"Vzz_1e21_V_per_m2": -2.61, "asymmetry": 0.41, "isotope": "87Rb", "quadrupole_coupling_size_MHz": 8.41, "highest_NQR_line_MHz": 4.32}, "Co": {"Vzz_1e21_V_per_m2": 5.09, "asymmetry": 0.21, "Vzz_axis": "along b", "isotope": "59Co", "quadrupole_coupling_size_MHz": 51.7, "highest_NQR_line_MHz": 11.0}, "Rh": {"Vzz_1e21_V_per_m2": -4.58, "asymmetry": 0.75}, "S": {"Vzz_1e21_V_per_m2": -4.43, "asymmetry": 0.18, "isotope": "33S", "quadrupole_coupling_size_MHz": 7.43, "highest_NQR_line_MHz": 3.73}}}, "ground_state": {"method": "r²SCAN", "program": "dft", "energy_above_hull_meV_per_atom": 0, "magnetic_order": "ferromagnetic", "kind_of_order_is_decided_in_this_method": false}, "notes_on_the_results": {"notes": ["By Löwdin's projections, Co's d orbitals hold 7.72 electrons, and dxy + dx²−y² − (dxz + dyz)/2 − dz² is +0.37, with z along the axis of Vzz. These counts move charge from anions to cations, so they compare only between sites with like neighbours, and to about 0.03 electron. A positive imbalance makes Vzz more positive, but uneven p orbitals, which aren't counted, often outweigh it.", "The remaining notes are on the crystal's structure and ground state.", "The magnetic order is undecided, since the lowest states are too close to rank with confidence.", "The gap depends on the order: in r²SCAN and on the same k-points, another state, with opposed spins and no net moment, has a gap that is 0.07 eV wider."]}, "run_times": {"this_property": ["r²SCAN single point with electric field gradients (9 atoms, 192 k-points, spin-polarised): 1.7 min on 4 vCPUs (Intel Xeon).", "r²SCAN single point (9 atoms, 192 k-points, spin-polarised): 1.7 min on 4 vCPUs (Intel Xeon).", "Together these used 14 vCPU-minutes."]}}